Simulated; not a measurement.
{"step": "cyclo[CH2CHCHCHCHCH]* → C6H6* + H*", "abbreviations": {"C6H6": "benzene, C6H6"}, "face": "Ru(10-15)", "about": "Part of a network of reactions for the thermal atomic layer deposition of Ru on itself. The slab was cut from the crystal at rev-vdW-DF2's lattice (a = 2.711, c = 4.276 Å), and is 7.2 Å thick, with its lowest 50% of atoms held. It has narrow (0001) terraces, between steps of both close-packed sorts. In rev-vdW-DF2's tests of this slab with Cl, CO and an adatom, a finer k-mesh than the energies' moved an energy of adsorption by up to 0.01 eV (0.6%), a wider cell (where the site was the same) by 0.01 eV (0.6%), and more held layers by 0.13 eV (7.0%), where the percentages are of those energies' mean size.", "method": "Plane-wave PAW DFT in our DFT code. rev-vdW-DF2 made the structures and vibrations, from starts that learned potentials proposed, and r²SCAN+rVV10, optB88-vdW and RPBE are single points on those structures. optB88-vdW is close kin to rev-vdW-DF2, so their agreement shows little, and RPBE has no dispersion, so it binds large fragments too weakly. A star marks what is adsorbed. Each fragment is alone in its cell on a clean face, where a film that grows is crowded and rough. Energies are electronic, with no zero-point energy unless they say so. The slab is Ru80, with its lowest 40 atoms held, in a cell of 1.35 nm² by 25 Å, with a dipole correction. Its k-mesh is 2×2 shifted for structures and 3×3 for energies, which are extrapolated from a Gaussian smearing of 0.2 eV. Each energy had a search for lower electronic states. rev-vdW-DF2's also tested for a magnet, and the other methods have spin only where it found one. Wavenumbers are with the slab held still, so by the reduced mass the stretch of a bond to one of its atoms is too low, by up to about half where that atom is much the lighter. Reactants and products are each at their lowest found, and apart, from runs that aren't among those timed here. Atoms count as bonded within 1.22 times the sum of their covalent radii plus 0.1 Å, and hollows of different stacking aren't told apart.", "search": "The learned potential PET-MAD began 18 scans and 40 guesses with the bonds half made, and refined the lowest, which it also tried at 24 other places. Another learned potential climbed from 32 copies of the lowest tops. DFT tried 3 of the lowest paths, and a lower one may exist. Moves between sites and conformers are taken to be faster than the step. One calculator jumped between all these structures, which is the likely cause of any warning on its trajectory's energy.", "known_errors": ["Against 15 barriers of small molecules on Ru, Rh, Ir and NiAl, derived from measurements (three are those of functionals that match molecular beams, one of them RPBE), the mean absolute error was 0.41 eV (46% of the mean size) in rev-vdW-DF2, 0.50 (55%) in r²SCAN+rVV10, 0.35 (39%) in optB88-vdW and 0.16 (18%) in RPBE. On average rev-vdW-DF2 put the 7 from the gas 0.56 eV (77%) too low, the 5 splittings on the surface 0.29 eV (31%) too low and the 3 recombinations 0.28 eV (22%) too high. In rev-vdW-DF2, 29 differences between them of over 0.2 eV (0.87 on average) were 58% off, and 86% had the right sign. So rev-vdW-DF2 missed our pass mark (0.2 eV and 25%, with differences under 50% off and 85% right in sign). RPBE met it. Trends between faces are barely tested. No measured case had a halogen, a precursor or a large ligand, or was on Mo or a silicide.", "A random 162 steps were searched again on PET-MAD alone, about three times as hard and from another seed. In rev-vdW-DF2 its top was over 0.1 eV lower (about 14% of a typical barrier) in 24, and that much higher in 11. Only 10 of the lower ones were converged saddles that lead to the products, and those were at most 0.5 eV lower.", "As a test of the program alone, VASP made r²SCAN+rVV10 single points on the same structures for 1099 steps of smaller fragments without spin. Its barriers differed from our DFT code's by a mean 0.004 eV (0.6% of their mean size), and by at most 0.03."], "outcome": "The top is a saddle that was converged on DFT's forces, with a negative curvature along its mode. DFT relaxations from its two sides gave the structures before and after it. Those could stop at 0.05 eV/Å, so either may be a shelf and no true minimum.", "top_above_the_reactants_eV": {"rev-vdW-DF2": 0.32, "r²SCAN+rVV10": 0.34, "optB88-vdW": 0.42, "RPBE": 0.55, "range": "0.23 eV, 56% of their mean size (0.10 eV without RPBE)"}, "reaction_energy_eV": {"rev-vdW-DF2": -0.55, "r²SCAN+rVV10": -0.59, "optB88-vdW": -0.48, "RPBE": -0.33, "range": "0.26 eV, 53% of their mean size (0.11 eV without RPBE)", "signs": "agree"}, "rates": {"about": "By transition-state theory, at kT/h over the highest in free energy of the top and the two sides, with no tunnelling, diffusion or count of equivalent paths. Where two fragments meet, a constant is per site, and is to be multiplied by both coverages. The adsorbate's atoms vibrate harmonically on a rigid slab, with imaginary modes and those under 50 cm⁻¹ raised to that, which understates the entropy of what is loosely bound.", "°C": [200, 300, 400], "forward": {"rev-vdW-DF2_zero_point_change_to_the_top_eV": -0.14, "rev-vdW-DF2_prefactor_over_the_top_at_300_°C_per_s": "3.2e+12", "log10_rate_constant_per_s": {"rev-vdW-DF2": [10.6, 10.9, 11.2], "r²SCAN+rVV10": [10.3, 10.7, 11.0], "optB88-vdW": [9.5, 10.0, 10.5], "RPBE": [8.1, 8.9, 9.5], "range": [2.5, 2.0, 1.7], "range_without_RPBE": [1.1, 0.9, 0.7]}}, "backward": {"rev-vdW-DF2_zero_point_change_to_the_top_eV": 0.02, "rev-vdW-DF2_prefactor_over_the_top_at_300_°C_per_s": "2.4e+12", "log10_rate_constant_per_s": {"rev-vdW-DF2": [3.0, 4.6, 5.8], "r²SCAN+rVV10": [2.3, 4.0, 5.3], "optB88-vdW": [2.6, 4.3, 5.5], "RPBE": [2.8, 4.5, 5.7], "range": [0.7, 0.6, 0.5], "range_without_RPBE": [0.7, 0.6, 0.5]}}}, "in_rev-vdW-DF2": {"apart": {"cyclo[CH2CHCHCHCHCH]*": "C to 1 Ru (×4)", "C6H6*": "C to 1 Ru (×5)", "H*": "H to 2 Ru"}, "along_the_path": {"before": {"eV_against_the_top_on_the_structures_mesh": -0.01, "parting_C7–H9_Å": 1.26, "bonded": "C to 1 Ru (×6); H to 1 Ru"}, "top": {"eV_against_the_top_on_the_structures_mesh": 0.0, "parting_C7–H9_Å": 1.42, "bonded": "C to 1 Ru (×6); H to 1 Ru"}, "after": {"eV_against_the_top_on_the_structures_mesh": -0.75, "parting_C7–H9_Å": 2.67, "bonded": "C to 1 Ru (×5); H to 2 Ru"}}, "at_the_top": {"bonds_to_the_slab_Å": {"C1–Ru(s)": [2.4], "C3–Ru(s)": [2.35], "C5–Ru(s)": [2.16], "C7–Ru(s)": [2.29], "H9–Ru(s)": [1.71], "C10–Ru(s)": [2.21], "C12–Ru(s)": [2.18]}, "own_bonds_Å": {"C1–C3": 1.42, "C3–C5": 1.46, "C5–C7": 1.46, "C7–C10": 1.48, "C1–C12": 1.46, "C10–C12": 1.43}, "bader_charge_e": -0.33, "bader_charges_e": {"C1": -0.1, "C3": -0.1, "C5": -0.12, "C7": -0.05, "C10": -0.11, "C12": -0.11}, "work_function_eV": {"clean": 4.87, "with_it": 4.28}, "d_band_centre_of_the_bonded_atoms_when_clean_eV": -1.39, "largest_move_of_a_slab_atom_Å": 0.12, "wavenumbers_cm-1": "601i 66 96 121 268 333 345 446 492 538 552 622 721 749 780 816 837 846 858 922 935 960 1080 1108 1119 1141 1285 1306 1353 1369 1405 1435 1765 2987 3043 3046 3055 3061 3073", "structure_Å": "C1 0.00 0.00 1.47; H2 0.89 0.63 1.54; C3 0.16 -1.41 1.47; H4 1.16 -1.83 1.56; C5 -0.97 -2.27 1.79; H6 -0.73 -3.25 2.22; C7 -2.30 -1.72 2.05; H8 -2.88 -2.23 2.83; H9 -3.19 -2.27 1.10; C10 -2.45 -0.24 2.00; H11 -3.33 0.19 2.47; C12 -1.29 0.58 1.81; H13 -1.30 1.61 2.17; Ru(s) 0.04 -0.78 -0.79; Ru(s) -1.99 -2.41 -0.11; Ru(s) -2.28 0.35 -0.12"}}, "run_times": ["a search for a fragment's poses with the learned potential PET-MAD (93 atoms): 279 s on 16 vCPUs (AMD EPYC).", "a search for a step's saddles with the learned potential PET-MAD (93 atoms): 1,382 s on 16 vCPUs (AMD EPYC).", "rev-vdW-DF2 search for a saddle and its ends in our DFT code, with the learned potential PET-MAD choosing the steps (93 atoms): 1,128 s on 16 vCPUs (AMD EPYC).", "rev-vdW-DF2 relaxation of a slab in our DFT code (80 atoms): 45 s on 16 vCPUs (AMD EPYC).", "rev-vdW-DF2 single point on a slab in our DFT code, with a search for lower electronic states, 3 runs (80 to 93 atoms): 31 to 921 s each on 16 vCPUs (AMD EPYC, Intel Xeon).", "r²SCAN+rVV10 single point on a slab in our DFT code, with a search for lower electronic states, 2 runs (80 to 93 atoms): 170 to 247 s each on 16 vCPUs (AMD EPYC).", "optB88-vdW single point on a slab in our DFT code, with a search for lower electronic states, 2 runs (80 to 93 atoms): 45 to 76 s each on 16 vCPUs (AMD EPYC).", "RPBE single point on a slab in our DFT code, with a search for lower electronic states, 2 runs (80 to 93 atoms): 39 to 69 s each on 16 vCPUs (AMD EPYC).", "searches for saddles and their ends with a learned potential, and not DFT (93 atoms): 20 s on one shared H100.", "rev-vdW-DF2 force constants of an adsorbate by finite differences in our DFT code, 3 runs (93 atoms): 687 to 1,684 s each on 16 vCPUs (AMD EPYC, Intel Xeon)."]}